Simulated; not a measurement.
{"formula": "HfB12", "space_group": "Fm-3m", "property": "surface energy and work function", "of": {"face": "(1 1 0)", "termination": "half a plane of HfB2, with 5 B at 0.88 Å beneath it as cut"}, "method": {"name": "r²SCAN on a slab", "program": "dft"}, "notes": ["The cut leaves half of one plane on each side, and a face that ends in a whole plane can have very different values.", "The slab is bare and stoichiometric. A learned potential (PET-OMat) chose its cut and starting positions, from which r²SCAN relaxed it.", "The values leave out spin–orbit coupling."], "caution": "Some of these results are doubtful; see the notes after them.", "values": {"surface_energy_J_per_m2": null, "work_function_eV": null}, "structure": {"cell": {"a": 7.373}, "sites": [["Hf", "4a", 0, 0, 0], ["B", "48i", 0.5, 0.1698, 0.1698]], "relaxed_in": "r²SCAN", "starting_structure": "a calculated one from the Materials Project", "slab": {"atoms": 104, "thickness_A": 10.4, "surface_cell": {"a": 5.21, "b": 14.75, "gamma": 90.0}}}, "ground_state": {"method": "r²SCAN", "program": "dft", "energy_above_hull_meV_per_atom": 52, "magnetic_order": "none"}, "notes_on_the_results": {"notes": ["More than 3.5 Å below the face, neighbouring atoms move 0.5 Å against each other as the slab relaxes, so it may no longer be a piece of this crystal. So its figures are unreliable, and none is given as a value.", "The cut breaks 36.4 Hf–B (2.74 Å) and 26.0 B–B (1.67 to 1.77 Å) bonds per nm², for the two new faces together."], "on_the_method": {"known_error": "None applies, since it gives no value."}}, "run_times": {"this_property": ["The learned potential PET-OMat, first guess at the structure, which DFT may not use (13 atoms): 9 s on 4 vCPUs (AMD EPYC).", "The learned potential PET-OMat, screening and relaxations of candidate slabs, 3 runs (at most 112 atoms): from 81 s (1 face) to 3.7 min (7 faces) on 16 vCPUs, summing to 7.3 min.", "r²SCAN relaxation in a fixed cell, 4 runs (cell with vacuum): from 29 s (39 atoms, 49 k-points, 5 steps) to 12 min (52 atoms, 35 k-points, 20 steps) on 16 vCPUs (AMD EPYC), summing to 24 min.", "r²SCAN single point, 6 runs: from 13 s (39 atoms, 121 k-points, cell with vacuum) to 93 s (104 atoms, 44 k-points, cell with vacuum) on 16 vCPUs (AMD EPYC), summing to 5.8 min.", "r²SCAN single point, 2 runs (13 atoms): 24 s (1,936 k-points) and 51 s (2,200 k-points) on 4 vCPUs (AMD EPYC).", "Together these used 10 vCPU-hours.", "These runs were for 4 cuts of its faces together."]}}